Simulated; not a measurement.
{"formula": "GeSe2", "space_group": "I-42d", "property": "point defect", "of": {"defect": "V on Ge's site"}, "method": {"name": "HSE06 supercell at one k-point, with the atoms relaxed from where r²SCAN+rVV10 left them after a search in PBEsol, and corrected for its size, with r²SCAN+rVV10's changes of energy in a larger supercell of 96 atoms", "program": "VASP 6.6.1, with our DFT code for the band gap and the permittivities, and pydefect 0.10.1 for the correction", "known_error": "Twelve levels of V to Ni in five semiconductors, none an oxide or halide, lay 0.2 eV too near the valence band on average and up to 0.75; those tests had no larger supercell and no relaxation in the hybrid."}, "notes": ["Charges from +1 to −3 were calculated, in a supercell of 48 atoms whose images lie 11.6 Å apart. There, at one mean-value k-point, away from Γ, VASP relaxed 22 defect structures with PBEsol, and then, with r²SCAN+rVV10, the best at each charge that the defect held. A relaxation stops, often at its first step in the second functional, once it is predicted to gain under 4 meV more in the first or 8 meV in the second, and that gain is counted. One that runs out of steps may have up to 50 meV left. The size correction (after Kumagai and Oba) uses a static permittivity of 9.4 to 10.5 by axis.", "Where V has a partly filled d or f shell, its levels are less sure, since its starting structures and spins are r²SCAN's, and a hybrid too can misplace such a shell.", "Only the nearest neighbours are listed, so longer bonds may be left out.", "The remaining notes are on the crystal's structure and ground state.", "The gap in r²SCAN+rVV10 is typically 20 to 30% too narrow, by our tests."], "caution": "Some of these results are doubtful; see the notes after them.", "structure": {"cell": {"a": 5.796, "c": 9.631}, "sites": [["Ge", "4a", 0, 0, 0], ["Se", "8d", 0.2475, 0.25, 0.125]], "relaxed_in": "r²SCAN+rVV10", "starting_structure": "a calculated one from the Materials Project"}, "values": {"host_band_gap_eV": 2.46, "stable_charges": [1, 0, -1], "transition_levels": [{"charges": "+1/0", "above_valence_band_eV": 0.11, "below_conduction_band_eV": 2.35}, {"charges": "0/-1", "above_valence_band_eV": 1.07, "below_conduction_band_eV": 1.39}], "capture_of_a_carrier": {"charge_before": 0, "captures": "electron", "zero_phonon_line_eV": 1.39, "relaxation_energy_eV": 0.36, "mean_phonon_energy_meV": 27, "huang_rhys_factor": 13.3, "classical_barrier_to_nonradiative_capture_eV": 0.75, "emission_peak_if_radiative_eV": 1.03, "emission_width_at_300_K_eV": 0.33}}, "ground_state": {"method": "r²SCAN+rVV10", "program": "our DFT code", "energy_above_hull_meV_per_atom": 0, "magnetic_order": "none"}, "notes_on_the_results": {"notes": ["VASP then relaxed the perfect cell and five of the defect's structures in HSE06, on the same lattice but without dispersion forces. The perfect cell's atoms moved by up to 0.02 Å, which gained 0.06 eV, and the defect's structures were given the same moves beforehand. The valence-band top is the perfect cell's highest level, moved by r²SCAN's step from its k-point to the true top. The gap of 2.46 eV is HSE06's by our DFT code on r²SCAN's structure, plus the 0.09 eV by which relaxing widened it at the cell's k-point.", "With r²SCAN+rVV10, VASP also relaxed the states that are stable or nearly so in a larger supercell, of 96 atoms whose images lie 15.1 Å apart, and corrected them likewise. That changed their energies by −0.01 eV at +1, −0.02 eV at 0, −0.01 eV at −1, −0.01 eV at −2 and +0.12 eV at −3. HSE06 wasn't run in that cell, and its energies at those charges are given the same changes.", "As the Fermi level rises through the gap, the defect's charge goes from +1 to 0, then −1. (+1/0) lies 0.11 eV above the valence-band top and 2.35 eV below the conduction-band bottom. (0/−1) lies 1.07 eV above the valence-band top and 1.39 eV below the conduction-band bottom.", "Counting from the valence-band top, the study from r²SCAN+rVV10's energies, in HSE06's gap of 2.37 eV on r²SCAN's structure, has (+1/0) at 0.40 eV; (0/−1) at 1.31 eV; (−1/−2) at 2.33 eV.", "At a charge of +1, it has 4 Se at 2.27 Å, where Ge had 4 Se at 2.36 Å. At a charge of 0, with one unpaired electron and 76% of the atoms' spin on one V, it has 4 Se at 2.32 Å, where Ge had 4 Se at 2.36 Å. At a charge of −1, with two unpaired electrons and 90% of the atoms' spin on one V, it has 4 Se at 2.42 Å, where Ge had 4 Se at 2.36 Å.", "The defect's own relaxation in HSE06 gained 0.01 eV at +1, 0.00 eV at 0, 0.01 eV at −1, 0.02 eV at −2 and 0.07 eV at −3.", "At a charge of 0 the defect can capture an electron from the conduction-band bottom, which frees 1.39 eV. The atoms then move, by 3.5 amu^½ Å in mass-weighted distance, and give 0.36 eV to phonons, so the emission peaks at 1.03 eV. Of that relaxation, 0.08 eV is the correction for the cell's size, mostly for the ions' polarisation beyond it. The motion and its forces are only those within the cell. By the forces that set off that motion, the phonons' mean energy is 27 meV, and so the Huang–Rhys factor is 13. That makes the band 0.23 eV wide at half its height in the cold, and 0.33 eV at 300 K. The two states' parabolas cross 0.75 eV up, which is the classical barrier to capture without light. Any error in HSE06's gap passes into these energies. Stiff modes rule the phonons' mean energy, so the Huang–Rhys factor is a lower bound. This isn't the light of a transition within V's own d or f shells, which wasn't calculated. In our one test, HSE06 put the emission of C in GaN 0.6 eV too low.", "The level (+1/0) lies so near the valence-band top that the charge +1 may not be stable. HSE06 often makes so wide a gap too narrow, by a few tenths of an eV or, in the widest, by over 2 eV, so levels may lie further from one edge or both than is given, and one just inside the true gap may be missed."]}, "run_times": {"this_property": ["Our DFT code, r²SCAN single point, 2 runs (6 atoms): 5 s (75 k-points) and 11 s (245 k-points) on 4 vCPUs (Intel Xeon 6975P-C).", "Our DFT code, r²SCAN single point with band energies, 3 runs (6 atoms): from 4 s (5×5×5 k-mesh, bands at 4 k-points) to 8 s (75 k-points, bands at 29 k-points) on 4 vCPUs, summing to 18 s.", "Our DFT code, HSE06 single point with band energies (6 atoms, 75 k-points, bands at 8 k-points): 40 s on 16 vCPUs (AMD EPYC).", "Our DFT code, r²SCAN DFPT Γ-point phonons, permittivity and Born charges with their ground state (6 atoms, 5×5×5 k-mesh, 5×5×5 k-mesh for the density and further k-points of its own for the field's response): 64 s on 4 vCPUs (Intel Xeon 6975P-C).", "pydefect, finite-size charge corrections, 35 runs: 2 to 3 s each on 4 vCPUs (AMD EPYC), summing to 75 s.", "Its runs, timed or not, include those on the perfect crystal, and the semilocal search for the defect's structures."]}}